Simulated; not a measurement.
{"formula": "La6MoO12", "space_group": "R-3", "property": "point defect", "of": {"defect": "Mg on La's site"}, "method": {"name": "HSE06 supercell at one k-point, with the atoms held where r²SCAN left them after a search in PBEsol, and corrected for its size", "program": "VASP 6.6.1, with our DFT code for the band gap and the permittivities, and pydefect 0.10.1 for the correction", "known_error": "Only two deep acceptors' levels were checked, which were 0.06 and 0.13 eV deeper than measured."}, "notes": ["Charges from +3 to −1 were calculated, in a supercell of 57 atoms whose images lie 9.9 Å apart. There, at one mean-value k-point, away from Γ, VASP relaxed 14 defect structures with PBEsol, and then, with r²SCAN, the best at each charge that the defect held. A relaxation stops, often at its first step in the second functional, once it is predicted to gain under 4 meV more in the first or 8 meV in the second, and that gain is counted. One that runs out of steps may have up to 50 meV left. The size correction (after Kumagai and Oba) uses a static permittivity of 22 to 36 by axis.", "This Mg has no valence electron left to give once the defect's charge is −1, so at +1 the further holes are on the host's atoms. Only the nearest neighbours are listed, so longer bonds may be left out.", "The remaining notes are on the crystal's structure and ground state.", "The gap in r²SCAN is typically 20 to 30% too narrow, by our tests."], "caution": "Some of these results are doubtful; see the notes after them.", "values": {"host_band_gap_eV": 3.72, "stable_charges": [2, 1, -1], "transition_levels": [{"charges": "+2/+1", "above_valence_band_eV": 0.74, "below_conduction_band_eV": 2.99}, {"charges": "+1/-1", "above_valence_band_eV": 1.38, "below_conduction_band_eV": 2.34}]}, "structure": {"cell": {"a": 10.294, "c": 9.939}, "sites": [["La", "18f", 0.0482, 0.2566, 0.6486], ["Mo", "3a", 0, 0, 0], ["O", "18f", 0.0375, 0.2277, 0.4046], ["O", "18f", 0.0403, 0.1754, 0.8939]], "relaxed_in": "r²SCAN", "starting_structure": "a calculated one from the Alexandria database"}, "ground_state": {"method": "r²SCAN", "program": "our DFT code", "energy_above_hull_meV_per_atom": 8, "magnetic_order": "none"}, "notes_on_the_results": {"notes": ["VASP then ran HSE06 on four of the defect's structures and on the perfect cell, with the atoms held. Those are the states that were stable in r²SCAN or might become so, and the hybrid hasn't tested any other charge. The valence-band top is the perfect cell's highest level, moved by r²SCAN's step from its k-point to the true top, and the gap of 3.7 eV is HSE06's by our DFT code.", "As the Fermi level rises through the gap, the defect's charge goes from +2 to +1, then −1. (+2/+1) lies 0.74 eV above the valence-band top and 2.99 eV below the conduction-band bottom. (+1/−1) lies 1.38 eV above the valence-band top and 2.34 eV below the conduction-band bottom. It takes more than one electron at once (negative U), and there the charge 0 lies 0.48 eV higher.", "Counting from the valence-band top, the study from r²SCAN's energies, in the same gap, has (+2/+1) at 0.69 eV; (+1/−1) at 1.29 eV.", "At a charge of −1, it has 4 O at 2.01 to 2.09 Å, where La had 7 O at 2.33 to 2.76 Å (of which 3 O are now 2.85 to 3.60 Å away), and lies 0.5 Å off the site. At a charge of +1, it has 5 O at 1.95 to 2.41 Å, where La had 7 O at 2.33 to 2.76 Å (of which 2 O are now 3.45 to 3.56 Å away), and lies 0.7 Å off the site, and one O atom has moved 0.9 Å towards the defect's site, and two O have formed a bond of 1.52 Å. At a charge of +2, with one unpaired electron and 93% of the atoms' spin on two O, it has 5 O at 1.92 to 2.52 Å, where La had 7 O at 2.33 to 2.76 Å (of which 2 O are now 3.42 to 3.60 Å away), and lies 0.8 Å off the site, and one O atom has moved 1.0 Å towards the defect's site, and two O have formed a bond of 1.36 Å.", "At a charge of +2, HSE06 leaves a force of 1.6 eV/Å, net of any in the perfect cell, on an atom, so that state might gain up to some tenths of an eV by relaxing.", "In the study in r²SCAN, the last hole at a charge of +2 is bound hardly more deeply, if at all, than one that traps itself in the perfect crystal, which gains 0.69 eV with its self-interaction avoided. So it may belong or pass to the host, and that charge may not be stable. In such a compound of Mo, HSE06's gap may be too wide as well as too narrow, and the levels' depths err with it."]}, "run_times": {"this_property": ["Our DFT code, r²SCAN single point (19 atoms, 54 k-points): 9 s on 4 vCPUs (Intel Xeon 6975P-C).", "Our DFT code, HSE06 single point with band energies (19 atoms, 54 k-points, bands at 2 k-points): 2.5 min on 16 vCPUs (AMD EPYC).", "Our DFT code, r²SCAN single point with band energies (19 atoms, 81 k-points, bands at 4 k-points): 19 s on 4 vCPUs (Intel Xeon Platinum 8488C).", "Our DFT code, r²SCAN DFPT Γ-point phonons, permittivity and Born charges with their ground state (19 atoms, 54 k-points, further k-points of its own for the field's response): 2.0 min on 4 vCPUs (Intel Xeon 6975P-C).", "pydefect, finite-size charge corrections, 17 runs: 2 to 3 s each on 4 vCPUs (AMD EPYC), summing to 43 s.", "Its runs, timed or not, include those on the perfect crystal, and the semilocal search for the defect's structures."]}}